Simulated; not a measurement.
{"series": "Ions by the loss of OMe from GeMe₃₋ₙ(OMe)ₙ, in the gas", "what_changes": "the number of Me ligands that OMe replaces, n", "about": "These values are gathered from the members' own records, and the series may have further members that aren't given here. A pair of members is compared in the methods that have both. The methods disagree on it if two put it in opposite orders, each by more than any stated margin, and it's otherwise too close to tell if one is within that margin. Signs are counted likewise. A percentage is null where the mean size is within the margin. Agreement between methods doesn't show that they're right.", "quantities": [{"quantity": "the threshold at 0 K of dissociative attachment, with the electron on what is lost, in eV", "methods_and_checks": ["A threshold is the least energy that an electron has to bring for the parts at rest, with no barrier or resonance calculated, and a negative one means that the step gives out energy. Single points in PySCF, in a triple-zeta basis with diffuse functions (quadruple zeta for CCSD(T)), on ωB97X-D3(BJ) structures, with a shared spin–orbit shift and, unless the value is vertical, zero-point energy. A member may never have been made. Each ion has the lowest form that any start reached. Other isomers weren't searched for, and may lie lower. Thresholds of attachment aren't checked against measurements."], "members": [{"member": "e⁻ + GeMe2(OMe) → GeMe2 + OCH3⁻", "note": "GeMe2 keeps 1 imaginary mode, of up to 65i cm⁻¹, which pushing the atoms that way didn't remove.", "ωB97M-V": 1.1, "PBE0-D3(BJ)": 1.23, "r²SCAN-D4": 1.3, "B2GP-PLYP-D3(BJ)": 1.23, "CCSD(T)": 1.19}, {"member": "e⁻ + GeMe(OMe)2 → GeMe(OMe) + OCH3⁻", "ωB97M-V": 0.57, "PBE0-D3(BJ)": 0.7, "r²SCAN-D4": 0.75, "B2GP-PLYP-D3(BJ)": 0.68, "CCSD(T)": 0.65}, {"member": "e⁻ + Ge(OMe)3 → Ge(OMe)2 + OCH3⁻", "ωB97M-V": -0.08, "PBE0-D3(BJ)": 0.06, "r²SCAN-D4": 0.12, "B2GP-PLYP-D3(BJ)": 0.02, "CCSD(T)": 0.01}], "agreement": {"margin": 0.05, "all methods": {"on_each_member's_sign": {"agree": 2, "disagree": 1}, "on_each_pair's_order": {"agree": 3, "disagree": 0}}, "PBE0-D3(BJ) against ωB97M-V": {"on_each_member's_sign": {"agree": 2, "disagree": 1}, "on_each_pair's_order": {"agree": 3, "disagree": 0}, "mean_difference": 0.133, "mean_absolute_difference_as_percent_of_the_mean_size": 22.9, "mean_absolute_difference_in_changes_between_members_as_percent_of_their_mean_size": 0.8}, "r²SCAN-D4 against ωB97M-V": {"on_each_member's_sign": {"agree": 2, "disagree": 1}, "on_each_pair's_order": {"agree": 3, "disagree": 0}, "mean_difference": 0.193, "mean_absolute_difference_as_percent_of_the_mean_size": 33.1, "mean_absolute_difference_in_changes_between_members_as_percent_of_their_mean_size": 1.7}, "B2GP-PLYP-D3(BJ) against ωB97M-V": {"on_each_member's_sign": {"agree": 2, "disagree": 0, "too_close_to_tell": 1}, "on_each_pair's_order": {"agree": 3, "disagree": 0}, "mean_difference": 0.113, "mean_absolute_difference_as_percent_of_the_mean_size": 19.4, "mean_absolute_difference_in_changes_between_members_as_percent_of_their_mean_size": 2.5}, "CCSD(T) against ωB97M-V": {"on_each_member's_sign": {"agree": 2, "disagree": 0, "too_close_to_tell": 1}, "on_each_pair's_order": {"agree": 3, "disagree": 0}, "mean_difference": 0.0867, "mean_absolute_difference_as_percent_of_the_mean_size": 14.9, "mean_absolute_difference_in_changes_between_members_as_percent_of_their_mean_size": 0.8}}}, {"quantity": "the threshold at 0 K of dissociative ionisation, in eV", "methods_and_checks": ["A threshold is the least energy that an electron has to bring for the parts at rest, with no barrier or resonance calculated, and a negative one means that the step gives out energy. Single points in PySCF, in a triple-zeta basis with diffuse functions (quadruple zeta for CCSD(T)), on ωB97X-D3(BJ) structures, with a shared spin–orbit shift and, unless the value is vertical, zero-point energy. A member may never have been made. Each ion has the lowest form that any start reached. Other isomers weren't searched for, and may lie lower. The check that follows covers only the members that are marked as within it. On 16 measured thresholds of dissociative ionisation (of halomethanes, three hydrides and three carbonyls), ωB97M-V is off by a mean of 0.25 eV (2.1%), which passes the limit of 3% that was set beforehand, as do its trends."], "members": [{"member": "e⁻ + GeMe2(OMe) → GeMe2⁺ + OCH3 + 2 e⁻", "ωB97M-V": 10.4, "PBE0-D3(BJ)": 10.34, "r²SCAN-D4": 10.41, "B2GP-PLYP-D3(BJ)": 10.54, "CCSD(T)": 10.69}, {"member": "e⁻ + GeMe(OMe)2 → GeMe(OMe)⁺ + OCH3 + 2 e⁻", "ωB97M-V": 10.28, "PBE0-D3(BJ)": 10.2, "r²SCAN-D4": 10.21, "B2GP-PLYP-D3(BJ)": 10.35, "CCSD(T)": 10.51}, {"member": "e⁻ + Ge(OMe)3 → Ge(OMe)2⁺ (rearranged) + OCH3 + 2 e⁻", "note": "Ge(OMe)2⁺ has 1 stretched or broken C–H bond (2.29 Å) and 1 new O–H contact at a bonding distance (0.98 Å). So this value isn't comparable with an intact ion's.", "ωB97M-V": 10.26, "PBE0-D3(BJ)": 10.23, "r²SCAN-D4": 10.33, "B2GP-PLYP-D3(BJ)": 10.43, "CCSD(T)": 10.56}], "agreement": {"margin": 0.05, "all methods": {"on_each_member's_sign": {"agree": 3, "disagree": 0}, "on_each_pair's_order": {"agree": 2, "disagree": 0, "too_close_to_tell": 1}}, "PBE0-D3(BJ) against ωB97M-V": {"on_each_member's_sign": {"agree": 3, "disagree": 0}, "on_each_pair's_order": {"agree": 2, "disagree": 0, "too_close_to_tell": 1}, "mean_difference": -0.0567, "mean_absolute_difference_as_percent_of_the_mean_size": 0.5, "mean_absolute_difference_in_changes_between_members_as_percent_of_their_mean_size": 35.7}, "r²SCAN-D4 against ωB97M-V": {"on_each_member's_sign": {"agree": 3, "disagree": 0}, "on_each_pair's_order": {"agree": 2, "disagree": 0, "too_close_to_tell": 1}, "mean_difference": 0.00333, "mean_absolute_difference_as_percent_of_the_mean_size": 0.5, "mean_absolute_difference_in_changes_between_members_as_percent_of_their_mean_size": 100.0}, "B2GP-PLYP-D3(BJ) against ωB97M-V": {"on_each_member's_sign": {"agree": 3, "disagree": 0}, "on_each_pair's_order": {"agree": 2, "disagree": 0, "too_close_to_tell": 1}, "mean_difference": 0.127, "mean_absolute_difference_as_percent_of_the_mean_size": 1.2, "mean_absolute_difference_in_changes_between_members_as_percent_of_their_mean_size": 71.4}, "CCSD(T) against ωB97M-V": {"on_each_member's_sign": {"agree": 3, "disagree": 0}, "on_each_pair's_order": {"agree": 2, "disagree": 0, "too_close_to_tell": 1}, "mean_difference": 0.273, "mean_absolute_difference_as_percent_of_the_mean_size": 2.7, "mean_absolute_difference_in_changes_between_members_as_percent_of_their_mean_size": 50.0}}}, {"quantity": "the threshold at 0 K of dissociative attachment, with the electron on what remains, in eV", "methods_and_checks": ["A threshold is the least energy that an electron has to bring for the parts at rest, with no barrier or resonance calculated, and a negative one means that the step gives out energy. Single points in PySCF, in a triple-zeta basis with diffuse functions (quadruple zeta for CCSD(T)), on ωB97X-D3(BJ) structures, with a shared spin–orbit shift and, unless the value is vertical, zero-point energy. A member may never have been made. Each ion has the lowest form that any start reached. Other isomers weren't searched for, and may lie lower. Thresholds of attachment aren't checked against measurements."], "members": [{"member": "e⁻ + GeMe2(OMe) → GeMe2⁻ + OCH3", "ωB97M-V": 2.1, "PBE0-D3(BJ)": 2.03, "r²SCAN-D4": 2.0, "B2GP-PLYP-D3(BJ)": 2.23, "CCSD(T)": 2.19}, {"member": "e⁻ + GeMe(OMe)2 → GeMe(OMe)⁻ + OCH3", "ωB97M-V": 1.71, "PBE0-D3(BJ)": 1.64, "r²SCAN-D4": 1.63, "B2GP-PLYP-D3(BJ)": 1.85, "CCSD(T)": 1.83}, {"member": "e⁻ + Ge(OMe)3 → Ge(OMe)2⁻ + OCH3", "ωB97M-V": 1.19, "PBE0-D3(BJ)": 1.13, "r²SCAN-D4": 1.16, "B2GP-PLYP-D3(BJ)": 1.35, "CCSD(T)": 1.34}], "agreement": {"margin": 0.05, "all methods": {"on_each_member's_sign": {"agree": 3, "disagree": 0}, "on_each_pair's_order": {"agree": 3, "disagree": 0}}, "PBE0-D3(BJ) against ωB97M-V": {"on_each_member's_sign": {"agree": 3, "disagree": 0}, "on_each_pair's_order": {"agree": 3, "disagree": 0}, "mean_difference": -0.0667, "mean_absolute_difference_as_percent_of_the_mean_size": 4.0, "mean_absolute_difference_in_changes_between_members_as_percent_of_their_mean_size": 1.1}, "r²SCAN-D4 against ωB97M-V": {"on_each_member's_sign": {"agree": 3, "disagree": 0}, "on_each_pair's_order": {"agree": 3, "disagree": 0}, "mean_difference": -0.07, "mean_absolute_difference_as_percent_of_the_mean_size": 4.2, "mean_absolute_difference_in_changes_between_members_as_percent_of_their_mean_size": 7.7}, "B2GP-PLYP-D3(BJ) against ωB97M-V": {"on_each_member's_sign": {"agree": 3, "disagree": 0}, "on_each_pair's_order": {"agree": 3, "disagree": 0}, "mean_difference": 0.143, "mean_absolute_difference_as_percent_of_the_mean_size": 8.6, "mean_absolute_difference_in_changes_between_members_as_percent_of_their_mean_size": 3.3}, "CCSD(T) against ωB97M-V": {"on_each_member's_sign": {"agree": 3, "disagree": 0}, "on_each_pair's_order": {"agree": 3, "disagree": 0}, "mean_difference": 0.12, "mean_absolute_difference_as_percent_of_the_mean_size": 7.2, "mean_absolute_difference_in_changes_between_members_as_percent_of_their_mean_size": 6.6}}}]}